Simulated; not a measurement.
{"formula": "Ba2AgAl", "space_group": "R3m", "property": "relaxed structure and formation energy", "method": {"name": "r²SCAN+rVV10", "program": "dft", "known_error": "On layered crystals in our tests, it missed measured formation enthalpies by 0.08 eV per atom and volumes by 1.9% on average. Its competing phases and elements may have used any of our builds. Put on one zero, their energies agreed within 0.13 meV per atom in nine of ten, but about one magnetic run in fifty ended in another state."}, "notes": ["A learned potential took the relaxation's first steps, and DFT finished it. No distortion of lower symmetry was looked for, except any that an order of spins or orbitals brings, so the crystal may be unstable against one.", "The hull is built from a list of measured and predicted phases of these elements, in the same method. Most of those were relaxed by a learned potential and then loosely by DFT, which in a few left the potential's cell as it was.", "In our tests the cohesive energies of 22 transition metals missed by 0.4 eV per atom on average, and a compound carries its elements' errors in proportion.", "The states at the Fermi level are averaged over about 0.1 eV.", "A label such as Ba1 counts that element's sites, in the structure's order.", "The formation energy is relative to bcc Ba, fcc Ag and fcc Al.", "Our list of phases has no other structure of this formula, so none was compared.", "r²SCAN+rVV10 can give a metal moments that are too large, or that the real one lacks, and can choose the wrong order."], "caution": "Some of these results are doubtful; see the notes after them.", "structure": {"cell": {"a": 4.755, "c": 24.969}, "sites": [["Ba", "3a", 0, 0, 0], ["Ba", "3a", 0, 0, 0.1714], ["Ag", "3a", 0, 0, 0.4188], ["Al", "3a", 0, 0, 0.7524]], "relaxed_in": "r²SCAN+rVV10", "before_relaxation": {"source": "a calculated one from the Alexandria database", "space_group": "R3m", "cell": {"a": 4.803, "c": 25.665}, "sites": [["Ba", "3a", 0, 0, 0], ["Ba", "3a", 0, 0, 0.1664], ["Ag", "3a", 0, 0, 0.4166], ["Al", "3a", 0, 0, 0.7498]]}}, "values": {"formation_energy_eV_per_atom": -0.192, "energy_above_hull_meV_per_atom": 66, "cohesive_energy_eV_per_atom": 3.03, "band_gap_eV": 0.0, "states_at_fermi_level_per_eV_per_atom": 0.56, "unenhanced_sommerfeld_coefficient_mJ_per_K2_per_mol_of_atoms": 1.31, "density_g_per_cm3": 4.17, "volume_Å3_per_atom": 40.75, "magnetic_order": "ferromagnetic", "kind_of_order_is_decided_in_this_method": false, "net_moment_μB_per_formula_unit": 0.2, "dimensions_of_bonding": 2, "is_polar": true, "nearest_neighbours_Å": {"Ag–Al": 2.75, "Ba–Ag": 3.48, "Ba–Al": 3.48}, "neighbours": {"Ba1": "3 Ag at 3.48 Å and 3 Al at 3.48 Å", "Ba2": "3 Al at 3.48 Å and 3 Ag at 3.48 Å", "Ag": "3 Al at 2.75 Å and 6 Ba at 3.48 Å", "Al": "3 Ag at 2.75 Å and 6 Ba at 3.48 Å"}, "lowest_mixture_of_other_formulas": [{"formula": "BaAg", "space_group": "Pnma", "share_of_atoms": 0.5, "formation_energy_eV_per_atom": -0.242, "structure_is_from": "the Materials Project"}, {"formula": "Ba4Al5", "space_group": "P6_3/mmc", "share_of_atoms": 0.45, "formation_energy_eV_per_atom": -0.304, "structure_is_from": "the Materials Project"}, {"formula": "Ba", "share_of_atoms": 0.05}], "energy_above_that_mixture_meV_per_atom": 66}, "notes_on_the_results": {"notes": ["The strongest bonds, judged by their lengths, form layers, and the shortest contact between those is Ba–Ba at 4.89 Å.", "The magnetic order is undecided, since no order with opposed spins was tried."]}, "run_times": {"relaxation_and_ground_state": ["The learned potential PET-MAD, first guess at the structure, which DFT may not use (4 atoms): 12 s on 4 vCPUs (AMD EPYC).", "r²SCAN+rVV10 single point, 4 runs (4 atoms): from 6 s (242 k-points, light settings) to 19 s (242 k-points, spin-polarised, light settings) on 4 vCPUs (AMD EPYC), summing to 48 s.", "r²SCAN+rVV10 relaxation, 4 runs (4 atoms): from 13 s (256 k-points, spin-polarised, 2 steps) to 52 s (1,372 k-points, spin-polarised, 5 steps) on 16 vCPUs (AMD EPYC), summing to 1.9 min.", "r²SCAN+rVV10 relaxation (4 atoms, 256 k-points, 7 steps): 21 s on 4 vCPUs (AMD EPYC).", "r²SCAN+rVV10 single point with band energies (4 atoms, 1,372 k-points, bands at 154 k-points, spin-polarised): 37 s on 16 vCPUs (AMD EPYC).", "Together these used 46 vCPU-minutes."]}}